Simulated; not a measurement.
{"formula": "La2Mg4CuAg", "space_group": "Amm2", "property": "electric field gradients and quadrupole couplings", "method": {"name": "r²SCAN", "program": "dft", "known_error": "In our tests on 74 crystals, 83 quadrupole couplings of various elements lay typically 10% from the measured ones, and within 25% four times in five, though small ones can be far off."}, "notes": ["The gradients are for atoms at rest. Vzz is the tensor's principal value of largest size. A coupling is the size of eQVzz/h, for the isotope's tabulated quadrupole moment Q (Stone, IAEA, INDC(NDS)-0833, 2021). A site's number counts its element's sites in the structure's order."], "caution": "Some of these results are doubtful; see the notes after them.", "values": {"sites": {"La1": {"Vzz_1e21_V_per_m2": -6.73, "asymmetry": 0.3, "isotope": "139La", "quadrupole_coupling_size_MHz": 33.5, "highest_NQR_line_MHz": 7.12}, "La2": {"Vzz_1e21_V_per_m2": -5.54, "asymmetry": 0.62, "isotope": "139La", "quadrupole_coupling_size_MHz": 27.6, "highest_NQR_line_MHz": 5.67}, "Mg1": {"Vzz_1e21_V_per_m2": -0.55, "asymmetry": 1.0, "isotope": "25Mg", "quadrupole_coupling_size_MHz": 2.63, "highest_NQR_line_MHz": 0.695}, "Mg2": {"Vzz_1e21_V_per_m2": -0.53, "asymmetry": 0.48, "isotope": "25Mg", "quadrupole_coupling_size_MHz": 2.54, "highest_NQR_line_MHz": 0.732}, "Cu": {"Vzz_1e21_V_per_m2": 5.94, "asymmetry": 0.07, "Vzz_axis": "along c (towards a neighbouring La)", "isotope": "63Cu", "quadrupole_coupling_size_MHz": 31.6, "highest_NQR_line_MHz": 15.8}, "Ag": {"Vzz_1e21_V_per_m2": 13.3, "asymmetry": 0.1}}}, "structure": {"cell": {"a": 8.162, "b": 4.594, "c": 10.422}, "sites": [["La", "2a", 0, 0, 0], ["La", "2b", 0.5, 0, 0.1112], ["Mg", "4c", 0.1887, 0, 0.7065], ["Mg", "4c", 0.2989, 0, 0.4026], ["Cu", "2a", 0, 0, 0.285], ["Ag", "2b", 0.5, 0, 0.8233]], "relaxed_in": "r²SCAN", "starting_structure": "a calculated one from the Open Quantum Materials Database"}, "ground_state": {"method": "r²SCAN", "program": "dft", "energy_above_hull_meV_per_atom": 4, "magnetic_order": "none"}, "notes_on_the_results": {"notes": ["By Löwdin's projections, Cu's d orbitals hold 9.78 electrons, and dxy + dx²−y² − (dxz + dyz)/2 − dz² is +0.03, with z along the axis of Vzz. These counts move charge from anions to cations, so they compare only between sites with like neighbours, and to about 0.03 electron. A positive imbalance makes Vzz more positive, but uneven p orbitals, which aren't counted, often outweigh it.", "At La1, La2, Mg1, Mg2 and Ag, a coarser mesh of k-points may change the gradient by up to a quarter, or by 0.04 × 10²¹ V/m² where it is small.", "Where the asymmetry is near 1, Vzz's sign and axis say little."]}, "run_times": {"this_property": ["r²SCAN single point with electric field gradients, 2 runs (8 atoms): 14 s (960 k-points) and 39 s (1,920 k-points) on 16 vCPUs (AMD EPYC).", "r²SCAN single point (8 atoms, 480 k-points): 48 s on 4 vCPUs (AMD EPYC).", "Together these used 17 vCPU-minutes."]}}